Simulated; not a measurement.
{"reaction": "RhF → Rh + F", "what": "Loss of F from rhodium monofluoride as a radical, in the gas", "about": "Each species is calculated as one uncharged molecule in vacuum, in its lowest form found, whatever its form in a real solid, liquid or vapour. Molecules are chosen to fill series, and some have never been made.", "series": ["Loss of F from MF as a radical, in the gas", "Loss of X from RhX as a radical, in the gas", "Loss of F from RhFₙ as a radical, in the gas"], "method": {"program": "Our DFT code, in Gaussian basis sets, with all electrons and scalar relativity (X2C).", "structures": "Shapes, conformers and spins were searched with the learned potential OrbMol-v2. The lowest few of each spin were then relaxed in PBE0-D3(BJ), which also gave the harmonic vibrations. That used x2c-TZVPPall on C and H, and the energies' basis on other atoms.", "energies": "Single points on those structures, each with a search for lower electronic states, in x2c-TZVPPall (quadruple zeta from K on) with added diffuse functions, and with no counterpoise correction. Open shells are unrestricted, and so is a singlet where that lowers it. Each species has the spin that is lowest in ωB97M-V, which is the main method. ωB97M(2) is a double hybrid. Its second-order term can fail badly for a partly filled d shell, above all in the first row.", "CCSD(T)": "On restricted Hartree–Fock orbitals, in x2c-TZVPPall, plus MP2's change on going to x2c-QZVPPall with added diffuse functions. Hf to Hg instead have cc-pwCVTZ-PP and cc-pwCVQZ-PP, with core potentials. The valence is correlated, with any shells just under it, and the rest is frozen. It isn't extrapolated to a complete basis.", "ωB97M-V in PySCF": "A repeat in a second code, PySCF, on the same structures, in def2-TZVPPD, which has core potentials beyond Kr and otherwise no relativity.", "thermal_terms": "An ideal gas at 1 bar, of rigid rotors with PBE0-D3(BJ)'s unscaled harmonic vibrations. The entropy of modes under about 100 cm⁻¹ is damped by Grimme's formula. Only one conformer counts, so entropies and free energies of floppy molecules are rough. All the methods share these terms, and the spin–orbit shift.", "charges_and_bond_orders": "Intrinsic charges and spin populations come from our DFT code's own form of intrinsic atomic orbitals, and bond orders are Wiberg–Mayer indices in similar orbitals.", "spin_orbit_coupling": "Only degenerate radicals' first-order lowering is counted, from their PBE0 orbitals, or for a free atom from our DFT code's built-in PBE atom."}, "check_against_measurements": "This reaction counts as unchecked, as the check had too few cases like it. On 30 measured transition metals' bond enthalpies (nearly all to F, Cl or methyl, and none of them to Zr or Hf), ωB97M-V is off by a mean of 18 kJ/mol (4.8%), and passes the marks that were set beforehand.", "check_of_the_search": "Of 139 random reactions that were searched again, with 2.5 times the effort and other random starts, 0 of 263 species and 2 of 32 saddles came out over 4 kJ/mol lower. The largest fall in a barrier was 41 kJ/mol (13%). The reaction enthalpies moved by a mean of 0.1 kJ/mol (0.04%). That leaves out 1 whose repeat hadn't ended.", "doubts": ["RhF has a degenerate ground state, whose spin–orbit lowering (about 14 kJ/mol to first order) is treated only roughly, and may be missed in part or wholly. Every method shares that error.", "Rh has a degenerate ground state, whose spin–orbit lowering (about 13 kJ/mol to first order) is treated only roughly, and may be missed in part or wholly. Every method shares that error.", "Some of these results are doubtful; see the notes after them."], "products_less_reactants": {"enthalpy_at_298_K_kJ_per_mol": {"ωB97M-V": 410.7, "PBE0-D3(BJ)": 405.8, "r²SCAN-D4": 431.1, "ωB97M(2)": 416.5, "CCSD(T)": 425.9, "ωB97M-V in PySCF": 421.0}, "agreement": "The 6 values agree on its sign. They span 25 kJ/mol, or 6% of ωB97M-V's.", "its_parts_kJ_per_mol": {"ωB97M-V electronic energy": 411.3, "spin–orbit shift": -0.9, "PBE0-D3(BJ) zero-point energy": -3.3, "heating to 298 K": 3.5}, "PBE0-D3(BJ)_entropy_at_298_K_J_per_mol_K": 100, "ωB97M-V_Gibbs_energy_at_1_bar_kJ_per_mol": {"298 K": 381, "500 K": 360, "700 K": 340}, "D3(BJ)_dispersion's_part_of_PBE0's_value_kJ_per_mol": 1.3}, "the_broken_bond_in_PBE0-D3(BJ)": {"ligand": "F", "distances_Å": {"Rh–F": 1.936}, "bond_order": 0.6, "relaxed_force_constant_N_per_m": 281, "ligand's_intrinsic_charge_e": -0.67, "ligand's_Bader_charge_e": -0.67, "electronic_energy_to_part_the_unrelaxed_fragments_kJ_per_mol": 407, "their_relaxation_afterwards_kJ_per_mol": {"the rest": 0, "the ligand": 0}}, "ceilings_on_the_rate": {"method": "A rough ceiling, as no path was searched: the equilibrium constant, times the rate at which the two products would rejoin if every collision of hard spheres 5 Å across did so, and at most kT/h. A barrier to rejoining, a change of spin or the need to line up makes the real rate lower, perhaps by powers of ten. It's the forward rate alone, in the high-pressure limit, so a small molecule at a reactor's pressure can be far slower, and a surface far faster. The rates aren't checked against measurements, and an error of 10 kJ/mol changes one 8-fold at 300 °C. The methods share their entropies, whose error can be tenfold too, and isn't in the spread.", "200 °C": {"log10_of_the_rate_per_s": {"ωB97M-V": -30.1, "PBE0-D3(BJ)": -29.6, "r²SCAN-D4": -32.4, "ωB97M(2)": -30.8, "CCSD(T)": -31.8}, "spread_across_methods_in_powers_of_ten": 2.8, "in_ωB97M-V": {"set_by": "the products' parting", "ΔH_kJ_per_mol": 412, "log10_of_the_prefactor_of_exp(−ΔH/RT)_per_s": 15.4}}, "300 °C": {"log10_of_the_rate_per_s": {"ωB97M-V": -22.2, "PBE0-D3(BJ)": -21.8, "r²SCAN-D4": -24.1, "ωB97M(2)": -22.7, "CCSD(T)": -23.6}, "spread_across_methods_in_powers_of_ten": 2.3, "in_ωB97M-V": {"set_by": "the products' parting", "ΔH_kJ_per_mol": 412, "log10_of_the_prefactor_of_exp(−ΔH/RT)_per_s": 15.3}}, "400 °C": {"log10_of_the_rate_per_s": {"ωB97M-V": -16.7, "PBE0-D3(BJ)": -16.3, "r²SCAN-D4": -18.3, "ωB97M(2)": -17.1, "CCSD(T)": -17.9}, "spread_across_methods_in_powers_of_ten": 2.0, "in_ωB97M-V": {"set_by": "the products' parting", "ΔH_kJ_per_mol": 412, "log10_of_the_prefactor_of_exp(−ΔH/RT)_per_s": 15.3}}}, "species": [{"species": "RhF", "name": "rhodium monofluoride", "formula": "FRh", "spin": "triplet", "⟨S²⟩_in_ωB97M-V": 2.003, "spins_tried": ["singlet", "triplet", "quintet"], "electronic_energies_of_other_low_spins_over_this_one_kJ_per_mol": {"broken-symmetry singlet (a mixture of spins, with ⟨S²⟩ = 0.73 in ωB97M-V)": {"ωB97M-V": 18.3, "PBE0-D3(BJ)": 19.2, "r²SCAN-D4": 26.8, "ωB97M(2)": 18.4}}, "starts_relaxed": {"by the learned potential": 30, "by DFT, until clearly higher": 3}, "in_PBE0-D3(BJ)": {"bonds_to_the_centre": [{"ligand": "F", "count": 1, "distances_Å": {"Rh–F": 1.936}, "bond_order": 0.6, "relaxed_force_constant_N_per_m": 281, "ligand's_intrinsic_charge_e": -0.67}], "centre's_charge_e": {"intrinsic": 0.67, "Bader": 0.67}, "centre's_intrinsic_spin_population": 1.95, "dipole_moment_D": 4.77, "highest_filled_level_eV": -6.67, "orbital_gap_eV": 3.68, "zero_point_energy_kJ_per_mol": 3.3, "entropy_at_298_K_J_per_mol_K": 240, "strongest_harmonic_infrared_bands_[cm⁻¹,km/mol]": [[545, 87]], "atoms_Å": "Rh 0.000 0.000 0.000; F -1.271 -1.410 -0.377"}}, {"species": "Rh", "name": "rhodium atom", "formula": "Rh", "spin": "doublet", "⟨S²⟩_in_ωB97M-V": 0.851, "spins_tried": ["doublet", "quartet"], "electronic_energies_of_other_low_spins_over_this_one_kJ_per_mol": {"quartet": {"ωB97M-V": 2.3, "PBE0-D3(BJ)": -29.0, "r²SCAN-D4": -37.9, "ωB97M(2)": -24.1}}, "in_PBE0-D3(BJ)": {"centre's_intrinsic_spin_population": 1.0, "dipole_moment_D": 0.0, "highest_filled_level_eV": -5.28, "orbital_gap_eV": 3.01, "zero_point_energy_kJ_per_mol": 0.0, "entropy_at_298_K_J_per_mol_K": 182, "atoms_Å": "Rh 0.000 0.000 0.000"}}, {"species": "F", "name": "fluorine atom", "formula": "F", "smiles": "[F]", "spin": "doublet", "⟨S²⟩_in_ωB97M-V": 0.752}], "notes_on_the_results": {"doubts": ["In ωB97M-V, Rh is a mixture of spins (⟨S²⟩ is 0.85, against 0.75 for a pure doublet), and its energy isn't corrected for that.", "The methods disagree on the spin of Rh: the quartet is lower in PBE0-D3(BJ) and r²SCAN-D4 and ωB97M(2). Every value is for the doublet.", "Our DFT code warned of RhF in ωB97M-V (unstable start), so that method's value is less sure.", "Our DFT code warned of RhF in ωB97M(2) (unstable start), so that method's value is less sure.", "Our DFT code warned of RhF in r²SCAN-D4 (unstable start), so that method's value is less sure.", "Our DFT code warned of Rh in CCSD(T) (excited root, other roots), so that method's value is less sure."]}, "run_times": ["search over shapes, conformers and spins, with the learned potential OrbMol-v2 (2 atoms): 13 s on 4 vCPUs (AMD EPYC).", "PBE0-D3(BJ) relaxations and vibrations, in our DFT code, 3 runs (1 to 2 atoms): 4 to 186 s each on 4 vCPUs (AMD EPYC).", "single points in four functionals, with PBE0's charges and bond orders, in our DFT code, 5 runs (1 to 2 atoms): 3 to 81 s each on 4 vCPUs (AMD EPYC).", "PBE0 single points without and with spin–orbit coupling, in our DFT code, 3 runs (1 to 2 atoms): 3 to 26 s each on 4 vCPUs (AMD EPYC).", "CCSD(T) in a triple-zeta basis, and MP2 in a quadruple-zeta one, in our DFT code, 3 runs (1 to 2 atoms): 4 to 49 s each on 4 vCPUs (AMD EPYC).", "PBE0-D3(BJ) single points of the two unrelaxed fragments, in our DFT code (1 atoms): 11 s on 4 vCPUs (AMD EPYC)."]}